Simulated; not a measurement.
{"formula": "TlBiF6", "space_group": "P-31c", "property": "spin–orbit splittings at the band edges", "method": {"name": "r²SCAN with spin–orbit coupling", "program": "dft", "known_error": "In our tests on 11 semiconductors with no atom heavier than tellurium, r²SCAN's split-off energies were typically 5% under the measured ones (in Carrier and Wei, arXiv:cond-mat/0403409), while its gaps are usually too narrow, and its spin splittings have had only one test against measurement (Sakano et al., arXiv:1205.3005)."}, "notes": ["The bands, and so the gap, were made self-consistent with spin–orbit coupling, with no atom moved.", "The crystal has an inversion, which with time reversal keeps every level twofold, so no band's spins are split.", "Coordinates of k are in the reciprocal axes of the conventional cell.", "The remaining notes are on the crystal's structure and ground state.", "The gap of a halide in r²SCAN is typically 25 to 35% too narrow, by our tests.", "With spin–orbit coupling a gap in r²SCAN is usually too narrow, so it needn't be nearer the real one than the gap without."], "values": {"r²SCAN_gap_without_the_coupling_eV": 2.99, "r²SCAN_gap_with_the_coupling_eV": 2.83, "valence_top_at": "M", "conduction_bottom_at": "near k = (0.67, −0.33, 0.42)", "valence_spin_splitting_meV": 0, "valence_spin_splitting_coefficient_α_eV_Å": 0, "conduction_spin_splitting_meV": 0, "conduction_spin_splitting_coefficient_α_eV_Å": 0}, "structure": {"cell": {"a": 5.456, "c": 10.717}, "sites": [["Tl", "2b", 0, 0, 0], ["Bi", "2c", "1/3", "2/3", 0.25], ["F", "12i", 0.0151, 0.3241, 0.1227]], "relaxed_in": "r²SCAN", "starting_structure": "a calculated one from the Alexandria database"}, "ground_state": {"method": "r²SCAN", "program": "dft", "energy_above_hull_meV_per_atom": 77, "magnetic_order": "none"}, "notes_on_the_results": {"notes": ["Without the coupling, neither edge is a threefold level that lies clear of the other bands, so no split-off energy is given.", "The remaining notes are on the crystal's structure and ground state.", "The crystal lies 77 meV per atom above another structure of this formula, one from our own calculations in space group Pmn2_1."]}, "run_times": {"this_property": ["r²SCAN+SOC single point with band energies (16 atoms, 48 k-points, with a search for the band edges over many further k-points): 17 s on 16 vCPUs (Intel Xeon)."]}}